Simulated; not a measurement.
{"formula": "YNbC2", "space_group": "Pnma", "property": "orbital make-up of the electronic states", "method": {"name": "r²SCAN, with Löwdin's projections of the states", "program": "our DFT code", "known_error": "In our tests on 61 crystals, our DFT code and VASP agreed within 0.05 eV on a centre and 1 point on a share nine times in ten, but another choice of orbitals often changes a share by 10 to 60% of itself, and typically moves a centre by 0.1 eV, or by 0.3 for an early metal's d and 0.7 for a metal's p."}, "notes": ["Our DFT code projects the states on free atoms' orbitals, made orthogonal by Löwdin's method, and our own script averages over energy, so counts and shares are approximate.", "A shell's centre is the mean energy of the middle 80% of its filled states, over all its element's atoms, and its marks are the means around their 10% and 90% points. Its count includes its share of the bonds, so a formally empty shell has one too.", "Energies are from the Fermi level, and states are counted down to −17 eV. A shell may have gaps between its marks, so its centre is a mean and needn't be a level. Weight in a distant band can pull a mark far out, and the centre too.", "Densities of states are of both spins, and are converged to about 5%, except beside narrow peaks and in dips. Those at the Fermi level are averaged over about 0.1 eV, so beside a steep edge they take in its tail.", "The rest of the states lies in shells that aren't named, such as most elements' outer s, or in no orbital, as between the atoms. Most metals' empty p shells aren't projected on, so their neighbours' counts and shares take in part of that weight.", "The d shell of Y is wide enough to take in part of the neighbours' states, so its weight in the filled states and at the Fermi level can be too high."], "structure": {"cell": {"a": 5.75, "b": 3.503, "c": 11.085}, "sites": [["Y", "4c", 0.086, 0.25, 0.14], ["Nb", "4c", 0.4037, 0.25, 0.893], ["C", "4c", 0.1479, 0.25, 0.7524], ["C", "4c", 0.2216, 0.25, 0.4823]], "relaxed_in": "r²SCAN", "starting_structure": "a calculated one from the Alexandria database"}, "values": {"filled_shells": {"Y 4d": {"electrons_per_atom": 1.9, "centre_eV": null, "lower_mark_eV": null, "upper_mark_eV": -0.9}, "Nb 4d": {"electrons_per_atom": 3.8, "centre_eV": null, "lower_mark_eV": null, "upper_mark_eV": -1.3}, "C 2p": {"electrons_per_atom": 3.2, "centre_eV": -2.81, "lower_mark_eV": -4.4, "upper_mark_eV": -1.1}}, "states_at_the_fermi_level_per_eV_per_atom": 0.26, "mean_states_per_eV_per_atom_in_ranges_from_the_fermi_level": {"−1.5 to 0 eV": 0.34, "−0.3 to 0 eV": 0.22, "0 to 0.3 eV": 0.34, "0 to 1.5 eV": 0.32}, "shares_at_the_fermi_level_percent": {"Nb 4d": 36, "C 2p": 34, "Y 4d": 26, "the rest": 5}, "states_at_the_fermi_level_per_eV_per_atom_of_its_element": {"Y 4d": 0.27, "Nb 4d": 0.38, "C 2p": 0.18}}, "ground_state": {"method": "r²SCAN", "program": "our DFT code", "energy_above_hull_meV_per_atom": 46, "magnetic_order": "none"}, "notes_on_the_results": {"notes": ["Part of Y 4d lies far down, among the s bands, which pull its lower mark down to −10.2 eV, and can pull its centre too, which comes out at −3.49 eV, so neither is given as a value.", "Part of Nb 4d lies far down, among the s bands, which pull its lower mark down to −9.1 eV, and can pull its centre too, which comes out at −3.70 eV, so neither is given as a value.", "Within 1.5 eV of the Fermi level the density of states, per eV and atom and averaged over about 0.1 eV, is highest (0.58) at −1.10 eV. Within 1.5 eV of the Fermi level it is lowest (0.17) at −0.55 eV."]}, "run_times": {"this_property": ["Our DFT code, r²SCAN single point with density of states (16 atoms, 240 k-points, 1,368-point k-mesh for the density of states): 46 s on 16 vCPUs (Intel Xeon)."]}}